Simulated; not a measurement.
{"formula": "CaSc2TiO6", "space_group": "R3", "property": "point defect", "of": {"defect": "Sc on Ti's site"}, "method": {"name": "HSE06 supercell at one k-point, with the atoms held where r²SCAN left them after a search in PBEsol, and corrected for its size", "program": "VASP 6.6.1, with our DFT code for the band gap and the permittivities, and pydefect 0.10.1 for the correction", "known_error": "This sort of defect wasn't checked systematically, but donors' levels deeper than 0.1 eV were 0.3 eV from measured ones on average, and anion vacancies' 0.5 eV; it binds localised holes less deeply than our study in r²SCAN, by up to 2 eV in the widest gaps."}, "notes": ["Charges from +1 to −1 were calculated, in a supercell of 60 atoms whose images lie 9.5 Å apart. There, at one mean-value k-point, away from Γ, VASP relaxed nine defect structures with PBEsol, and then, with r²SCAN, the best at each charge that the defect held. A relaxation stops, often at its first step in the second functional, once it is predicted to gain under 4 meV more in the first or 8 meV in the second, and that gain is counted. One that runs out of steps may have up to 50 meV left. The size correction (after Kumagai and Oba) uses a static permittivity of 21 to 22 by axis.", "Where Sc has a partly filled d or f shell, its levels are less sure, since its structures and spins come from semilocal functionals, and a hybrid too can misplace such a shell.", "This Sc has no valence electron left to give once the defect's charge is −1, so at +1 the further holes are on the host's atoms. Only the nearest neighbours are listed, so longer bonds may be left out.", "The remaining notes are on the crystal's structure and ground state.", "In a wide-gap oxide of Ti, V, Nb, Ta, Mo or W, the gap in r²SCAN is typically 0 to 15% below the measured edge of absorption, by our tests."], "caution": "Some of these results are doubtful; see the notes after them.", "values": {"host_band_gap_eV": 5.21, "stable_charges": [1, 0, -1], "further_charges_may_be_stable": true, "transition_levels": [{"charges": "+1/0", "above_valence_band_eV": 0.39, "below_conduction_band_eV": 4.82}, {"charges": "0/-1", "above_valence_band_eV": 0.74, "below_conduction_band_eV": 4.47}]}, "structure": {"cell": {"a": 5.356, "c": 14.302}, "sites": [["Ca", "3a", 0, 0, 0], ["Sc", "3a", 0, 0, 0.2195], ["Sc", "3a", 0, 0, 0.7236], ["Ti", "3a", 0, 0, 0.5177], ["O", "9b", 0.0182, 0.3345, 0.1246], ["O", "9b", 0.0786, 0.7088, 0.2828]], "relaxed_in": "r²SCAN", "starting_structure": "a calculated one from the Alexandria database"}, "ground_state": {"method": "r²SCAN", "program": "our DFT code", "energy_above_hull_meV_per_atom": 74, "magnetic_order": "none"}, "notes_on_the_results": {"notes": ["VASP then ran HSE06 on three of the defect's structures and on the perfect cell, with the atoms held. Those are the states that were stable in r²SCAN or might become so, with any other spin that lay lowest in PBEsol but that neither of the two could hold, and the hybrid hasn't tested any other charge. The valence-band top is the perfect cell's highest level, moved by r²SCAN's step from its k-point to the true top, and the gap of 5.2 eV is HSE06's by our DFT code.", "As the Fermi level rises through the gap, the defect's charge goes from +1 to 0, then −1. (+1/0) lies 0.39 eV above the valence-band top and 4.82 eV below the conduction-band bottom. (0/−1) lies 0.74 eV above the valence-band top and 4.47 eV below the conduction-band bottom.", "Counting from the valence-band top, the study from r²SCAN's energies, in the same gap, has (0/−1) at 0.97 eV. That study's energy at a charge of 0 isn't plain r²SCAN's, whose self-interaction tends to spread a carrier. The trapped hole's energy is taken from its orbital, as calculated in the same structure without that carrier.", "At a charge of −1, it has 6 O at 2.08 to 2.15 Å, where Ti had 6 O at 1.93 to 2.05 Å. At a charge of 0, with one unpaired electron and 85% of the atoms' spin on two O, it has 6 O at 2.03 to 2.18 Å, where Ti had 6 O at 1.93 to 2.05 Å. At a charge of +1, it has 6 O at 1.98 to 2.19 Å, where Ti had 6 O at 1.93 to 2.05 Å, and lies 0.3 Å off the site, and two O have formed a bond of 1.54 Å.", "At a charge of +1, HSE06 leaves a force of 0.7 eV/Å, net of any in the perfect cell, on an atom, so that state might gain up to some tenths of an eV by relaxing. With self-interaction taken out, the study in r²SCAN traps a hole 0.97 eV from the valence-band top, at a charge of 0. Methods can differ by half an eV or more on such a carrier, even on one structure.", "No starting structure put a second hole into the first one's distortion, so a state with two may lie lower than any here, which would deepen its level or add one.", "In the study in r²SCAN, the last hole at a charge of +1 is bound hardly more deeply, if at all, than one that traps itself in the perfect crystal, which gains 0.67 eV with its self-interaction avoided. So it may belong or pass to the host, and that charge may not be stable. In such a compound of Ti, HSE06's gap may be too wide as well as too narrow, and the levels' depths err with it."]}, "run_times": {"this_property": ["Our DFT code, r²SCAN single point (10 atoms, 98 k-points): 8 s on 4 vCPUs (Intel Xeon).", "Our DFT code, HSE06 single point with band energies (10 atoms, 50 k-points, bands at 3 k-points): 33 s on 16 vCPUs (AMD EPYC).", "Our DFT code, r²SCAN single point with band energies (10 atoms, 196 k-points, bands at 4 k-points): 16 s on 4 vCPUs (AMD EPYC).", "Our DFT code, r²SCAN DFPT Γ-point phonons, permittivity and Born charges with their ground state (10 atoms, 98 k-points, further k-points of its own for the field's response): 20 s on 16 vCPUs (AMD EPYC).", "pydefect, finite-size charge corrections, 15 runs: 2 to 3 s each on 4 vCPUs (AMD EPYC), summing to 34 s.", "Its runs, timed or not, include those on the perfect crystal, and the semilocal search for the defect's structures."]}}